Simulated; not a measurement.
{"formula": "ThRh2", "space_group": "P6_3/mmc", "property": "relaxed structure and formation energy", "method": {"name": "r²SCAN", "program": "our DFT code", "known_error": "On alloys and other crystals with few anions or none in our tests, it missed measured formation enthalpies by 0.05 eV per atom and volumes by 1.5% on average. Its competing phases and elements may have used one too. Put on one zero, their energies agreed within 0.13 meV per atom in nine of ten, but about one magnetic run in fifty ended in another state."}, "notes": ["A learned potential took the relaxation's first steps, and DFT finished it. No distortion of lower symmetry was looked for, except any that an order of spins or orbitals brings, so the crystal may be unstable against one.", "The values with spin–orbit coupling rest on a further run, with no atom moved. All the others leave it out. In our tests on ThN and ThTe, the coupling raised the formation energy by 0.01 eV per atom in our DFT code, but by 0.06 and 0.03 in VASP.", "The hull is built from a list of measured and predicted phases of these elements, in the same method. Most of those were relaxed by a learned potential and then loosely by DFT, which in a few left the potential's cell as it was.", "In our tests the cohesive energies of 22 transition metals missed by 0.4 eV per atom on average, and a compound carries its elements' errors in proportion.", "In our tests the cohesive energies of Th to Cm missed by up to 1 eV per atom.", "The states at the Fermi level are averaged over about 0.1 eV.", "A label such as Rh1 counts that element's sites, in the structure's order.", "The formation energy is relative to fcc Th and fcc Rh.", "Thorium has no stable isotope, so this crystal is radioactive."], "values": {"formation_energy_eV_per_atom": -0.837, "energy_above_hull_meV_per_atom": 16, "cohesive_energy_eV_per_atom": 6.44, "band_gap_eV": 0.0, "states_at_fermi_level_per_eV_per_atom": 0.23, "unenhanced_sommerfeld_coefficient_mJ_per_K2_per_mol_of_atoms": 0.54, "density_g_per_cm3": 12.8, "volume_Å3_per_atom": 18.93, "magnetic_order": "none", "formation_energy_with_spin_orbit_eV_per_atom": -0.858, "band_gap_with_spin_orbit_eV": 0.0, "states_at_fermi_level_with_spin_orbit_per_eV_per_atom": 0.22, "dimensions_of_bonding": 3, "is_polar": false, "nearest_neighbours_Å": {"Th–Rh": 2.72, "Rh–Rh": 2.96}, "neighbours": {"Th": "11 Rh (3 at 2.72, 2 at 2.96 and 6 at 3.09 Å)", "Rh1": "8 Rh (2 at 2.96 and 6 at 3.09 Å) and 6 Th at 3.09 Å", "Rh2": "5 Th (3 at 2.72 and 2 at 2.96 Å) and 6 Rh at 3.09 Å"}, "lowest_mixture_of_other_formulas": [{"formula": "Th2Rh3", "space_group": "Pmma", "share_of_atoms": 0.556, "formation_energy_eV_per_atom": -0.949, "structure_is_by_analogy": true}, {"formula": "ThRh3", "space_group": "Pm-3m", "share_of_atoms": 0.444, "formation_energy_eV_per_atom": -0.734, "structure_is_from": "the Materials Project"}], "energy_above_that_mixture_meV_per_atom": 16}, "measured": ["Measured at an unlisted temperature: a = 4.629 Å and c = 5.849 Å (Thomson, Journal of the Less-Common Metals 5, 437, 1963; COD 1523002). The relaxed volume is 4.6% larger.", "Measured: volume 18.09 Å³/atom (diffraction)."], "structure": {"cell": {"a": 4.704, "c": 5.926}, "sites": [["Th", "2c", "1/3", "2/3", 0.25], ["Rh", "2a", 0, 0, 0], ["Rh", "2d", "1/3", "2/3", 0.75]], "relaxed_in": "r²SCAN", "before_relaxation": {"source": "a measured one from the Crystallography Open Database", "space_group": "P6_3/mmc", "cell": {"a": 4.629, "c": 5.849}, "sites": [["Th", "2c", "1/3", "2/3", 0.25], ["Rh", "2a", 0, 0, 0], ["Rh", "2d", "1/3", "2/3", 0.75]]}}, "notes_on_the_results": {"notes": ["Learned potentials relaxed some other structures of this formula and put them higher, and DFT didn't calculate them. The nearest is in space group Fd-3m, and is estimated to lie about 60 meV per atom higher.", "The relaxed crystal is itself among the listed phases, one from the Materials Project, and the Materials Project or the COD lists a sample in its space group.", "No lower state came from starting with parallel spins.", "It has no gap, as the valence and conduction bands overlap, by at least 0.50 eV.", "With spin–orbit coupling it has no gap, as the valence and conduction bands overlap by at least 0.34 eV. Without it there is none, as they overlap by at least 0.50 eV. The two overlaps come from different k-points, so a change in them needn't all be the coupling's."]}, "run_times": {"relaxation_and_ground_state": ["Our DFT code, r²SCAN single point, 5 runs (6 atoms): from 9 s (100 k-points, spin-polarised) to 14 s (1,089 k-points) on 4 vCPUs (AMD EPYC), summing to 55 s.", "Our DFT code, r²SCAN relaxation (6 atoms, 448 k-points, 5 steps): 13 s on 4 vCPUs (AMD EPYC).", "Our DFT code, r²SCAN single point with band energies, 2 runs (6 atoms, 567 k-points): 12 s (bands at 22 k-points) and 17 s (bands at 162 k-points) on 4 vCPUs (AMD EPYC).", "Our DFT code, r²SCAN single point with band energies (6 atoms, 567 k-points, bands at 487 k-points): 11 s on 16 vCPUs (AMD EPYC).", "Our DFT code, r²SCAN single point with density of states (6 atoms, 180 k-points, 1,440-point k-mesh for the density of states): 11 s on 4 vCPUs (AMD EPYC).", "Our DFT code, r²SCAN+SOC single point with density of states (6 atoms, 180 k-points, 1,440-point k-mesh for the density of states): 13 s on 16 vCPUs (AMD EPYC).", "Our DFT code, r²SCAN+SOC single point with band energies (6 atoms, 180 k-points, bands at 11 k-points): 16 s on 4 vCPUs (AMD EPYC).", "Together these used 15 vCPU-minutes."]}}